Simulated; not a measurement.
{"formula": "CsTbCdSe3", "space_group": "Cmcm", "property": "the band gap in LAK, TASK, mTASK or HLE17, semilocal stand-ins for a hybrid", "method": {"name": "a meta-GGA made for gaps, starting from the crystal as relaxed in r²SCAN+rVV10", "program": "VASP 6.6.1", "settings": {"functional": "HLE17"}, "run_in": "HLE17", "in_general": "Each meta-GGA is self-consistent on the ground state's structure and magnetic order, without spin–orbit coupling. Against measured gaps, our mean signed errors for s–p semiconductors and for insulators over 4.5 eV were: TASK +0.1 and −0.5 eV, mTASK +0.4 and +0.5, LAK −0.2 and −2.4, HLE17 −0.3 and −1.7, and r²SCAN −0.6 and −2.5. All were low for oxides with empty d shells, and TASK averaged −0.7 in oxides and fluorides. VASP gives the levels, and our own scripts find the band edges. Any check in GPAW calls Libxc through a wrapper of our own for LAK and HLE17, and makes some of its PAW files afresh.", "caveats": ["HLE17's authors scaled its exchange and correlation empirically, partly to match semiconductors' measured band gaps, and this crystal may have been among those used.", "Our PAW files hold the 4f electrons of Tb in the core, as those of a trivalent ion, so its 4f moments and levels are left out unless a method treats that shell by name."]}, "structure": {"cell": {"a": 4.254, "b": 15.818, "c": 11.094}, "sites": [["Cs", "4c", 0, 0.257, 0.25], ["Tb", "4a", 0, 0, 0], ["Cd", "4c", 0, 0.5427, 0.25], ["Se", "4c", 0, 0.9405, 0.25], ["Se", "8f", 0, 0.3787, 0.5449]], "relaxed_in": "r²SCAN+rVV10", "starting_structure": "a measured one from the Crystallography Open Database"}, "values": {"band_gap_in_HLE17_in_eV": 2.84, "excess_of_the_least_direct_gap_over_the_band_gap_in_HLE17_in_eV": 0.03}, "notes_on_the_results": {"notes": ["Band gap in HLE17, by VASP, on the structure that r²SCAN+rVV10 gave: 2.84 eV, indirect, from Γ to the zone-boundary point k = (0, 1, 0). The least direct gap is 2.87 eV, at Γ. Here k is in the reciprocal axes of the conventional cell.", "Band gap in r²SCAN+rVV10 itself, by our DFT code in the ground state: 2.61 eV, indirect, from Γ to the zone-boundary point k = (0, 1, 0)."]}, "run_times": {"this_calculation": ["VASP, HLE17 ground state and band-edge search (12 atoms, 24 k-points): 3.8 min on 16 vCPUs (AMD EPYC)."]}}